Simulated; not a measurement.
{"formula": "VPt2", "space_group": "Immm", "property": "magnetic ground state among collinear orders", "method": {"name": "r²SCAN", "program": "dft", "known_error": "On metals of V to Ni other than oxides and halides in our tests, it told rightly whether a magnet has a net moment or is an antiferromagnet in 82 of 96, made strong magnets' net moments 14% too large on average, and gave moments to 13 of 22 that have no magnetic order."}, "notes": ["The moments are spins alone, and a site's is that within a sphere whose radius is about 0.4 of its atom's shortest bond.", "The values with spin–orbit coupling rest on a further run, with no atom moved and the spins started along c. All the others leave it out."], "caution": "Some of these results are doubtful; see the notes after them.", "values": {"magnetic_order": "antiferromagnetic", "kind_of_order_is_decided_in_this_method": true, "net_moment_μB_per_formula_unit": 0.0, "site_moments_μB": {"V": [1.1, -1.1], "Pt": [0.06, -0.06]}, "with_spin_orbit": {"sizes_of_spin_moments_μB": {"V": 1.1}}, "without_it_on_the_same_k_points": {"sizes_of_spin_moments_μB": {"V": 1.13}}, "list_of_orders": [{"order": "the ground state's order (spins opposed in all of the V–V pairs at 2.72 Å and all at 3.81 Å)", "energy_meV_per_magnetic_atom": -44}, {"order": "spins opposed in all of the V–V pairs at 2.72 Å and none at 3.81 Å", "energy_meV_per_magnetic_atom": -29}, {"order": "no moments", "energy_meV_per_magnetic_atom": 0}, {"order": "spins opposed in none of the V–V pairs at 2.72 Å and all at 3.81 Å (0.7 μB on V)", "energy_meV_per_magnetic_atom": 6.2}]}, "structure": {"cell": {"a": 2.728, "b": 3.827, "c": 8.36}, "sites": [["V", "2a", 0, 0, 0], ["Pt", "4i", 0, 0, 0.3382]], "relaxed_in": "r²SCAN", "starting_structure": "a measured one from the Crystallography Open Database"}, "ground_state": {"method": "r²SCAN", "program": "dft", "energy_above_hull_meV_per_atom": 0}, "notes_on_the_results": {"notes": ["By their coarse meshes of k-points, the list's energies can be several meV off.", "Spins are opposed in all of the V–V pairs at 2.73 Å and in all at 3.83 Å. The spins form alternating (110) layers, 2.2 Å apart. Only some starts reach its moments, and DFT often gives such a metal moments that the real one lacks, so this one's may not be real.", "This is the lowest state found from seven collinear starts. The list's distances and energies, per V, are from rougher runs with fewer k-points, on the structure relaxed from parallel spins. With the two compared states relaxed and with the full k-points, this state lies 49 meV per V below the state without moments."]}}